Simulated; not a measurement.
{"series": "Knocking atoms off bare TiN(100), then modified (N replaced by 2 O: 8 in the cell, or 11.2 per nm²), along the normal", "what_changes": "the kicked atoms", "about": "These values are gathered from the members' own records, and the series may have further members that aren't given here. A pair of members is compared in the methods that have both. The methods disagree on it if two put it in opposite orders, each by more than any stated margin, and it's otherwise too close to tell if one is within that margin. Signs are counted likewise. A percentage is null where the mean size is within the margin. Agreement between methods doesn't show that they're right.", "quantities": [{"quantity": "the least kick that takes it off, in eV", "methods_and_checks": ["Molecular dynamics in r²SCAN in VASP, on few k-points, with each threshold found to within 3%. Where surfaces are compared, each has one site, chosen for its few bonds to the host, and beside a foreign atom if any is. It needn't be the easiest site. A group's atoms all get the same velocity, and the threshold for a recoil of just one of them could be quite different. A sample was searched again in other functionals. Three thresholds in r²SCAN were checked against electron-beam damage. A threshold's largest part is the energy to free an atom, which was checked by 24 elements' cohesive energies, without zero-point or spin–orbit terms. In r²SCAN those are a mean of 0.36 eV (6%) off, and the differences between elements 0.51 eV (25%), of which 94% have the right sign. The three thresholds meet the marks that were set beforehand, and those differences miss theirs, of 20%. Neither check has a surface of this sort, so it's unchecked."], "members": [{"member": "O from atom 57, with 2 bonds to Ti", "r²SCAN": 11.0}, {"member": "Ti from atom 39, with 5 bonds to O", "r²SCAN": 11.3}, {"member": "TiO from atom 39, with 6 bonds to O and Ti", "r²SCAN": 10.8}]}, {"quantity": "the frozen removal energy, in eV", "methods_and_checks": ["In VASP, on few k-points. The energy to take the kicked atoms far away with every atom frozen, theirs and the slab's, as single points on the r²SCAN structure. The slab and the free atoms are each neutral, and each the lowest that a few starting spins led to. The other methods start from r²SCAN's electronic states, and only rVV10 has long-range dispersion. Nothing relaxes, so it's more than a desorption energy. It can't be measured."], "members": [{"member": "O from atom 57, with 2 bonds to Ti", "r²SCAN": 9.18, "r²SCAN+rVV10": 9.27, "PBEsol": 9.61, "RPBE": 8.69}, {"member": "Ti from atom 39, with 5 bonds to O", "r²SCAN": 13.02, "r²SCAN+rVV10": 13.28, "PBEsol": 13.95, "RPBE": 11.98}, {"member": "TiO from atom 39, with 6 bonds to O and Ti", "r²SCAN": 11.25, "r²SCAN+rVV10": 11.6, "PBEsol": 11.41, "RPBE": 9.4}], "agreement": {"margin": 0.1, "all methods": {"on_each_member's_sign": {"agree": 3, "disagree": 0}, "on_each_pair's_order": {"agree": 3, "disagree": 0}}, "r²SCAN+rVV10 against r²SCAN": {"on_each_member's_sign": {"agree": 3, "disagree": 0}, "on_each_pair's_order": {"agree": 3, "disagree": 0}, "mean_difference": 0.233, "mean_absolute_difference_as_percent_of_the_mean_size": 2.1, "mean_absolute_difference_in_changes_between_members_as_percent_of_their_mean_size": 6.8}, "PBEsol against r²SCAN": {"on_each_member's_sign": {"agree": 3, "disagree": 0}, "on_each_pair's_order": {"agree": 3, "disagree": 0}, "mean_difference": 0.507, "mean_absolute_difference_as_percent_of_the_mean_size": 4.5, "mean_absolute_difference_in_changes_between_members_as_percent_of_their_mean_size": 20.1}, "RPBE against r²SCAN": {"on_each_member's_sign": {"agree": 3, "disagree": 0}, "on_each_pair's_order": {"agree": 3, "disagree": 0}, "mean_difference": -1.13, "mean_absolute_difference_as_percent_of_the_mean_size": 10.1, "mean_absolute_difference_in_changes_between_members_as_percent_of_their_mean_size": 35.4}}}]}